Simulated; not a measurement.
{"formula": "C5H5BrCuN3O2", "space_group": "P2_1/c", "property": "effective masses", "method": {"name": "r²SCAN+rVV10 without spin–orbit coupling or phonons, as the bare bands' conductivity masses, averaged over each edge's carriers at 300 K", "program": "The DFT code and BoltzTraP2 26.3.1"}, "notes": ["A carrier's mass is the harmonic mean over directions.", "The distance to the next band is the least at one k-point, among the states within 0.1 eV of the edge.", "A density-of-states mass gives the effective density of states at 300 K, and can lie under the conductivity mass where a band isn't parabolic.", "Values are capped at 50 mₑ. A heavier mass is only rough, and the interpolation's noise can make it far too light.", "Coordinates of k are in the reciprocal axes of the conventional cell.", "The remaining notes are on the crystal's structure and ground state.", "r²SCAN+rVV10 puts Cu's and Ag's filled d levels too high, so such a compound's gap is typically 0.6 to 1.1 eV too narrow, and can close."], "caution": "Some of these results are doubtful; see the notes after them.", "structure": {"cell": {"a": 3.675, "b": 7.233, "c": 28.167, "beta": 90.68}, "sites": [["Cu", "4e", 0.2486, 0.0785, 0.474], ["C", "4e", 0.0326, 0.0366, 0.6176], ["C", "4e", 0.0659, 0.6328, 0.1916], ["C", "4e", 0.1033, 0.2232, 0.8307], ["C", "4e", 0.1352, 0.0274, 0.6651], ["C", "4e", 0.1986, 0.2391, 0.8795], ["O", "4e", 0.3585, 0.1761, 0.1628], ["O", "4e", 0.4305, 0.1651, 0.7276], ["N", "4e", 0.1315, 0.1033, 0.4047], ["N", "4e", 0.3179, 0.1805, 0.6864], ["N", "4e", 0.3585, 0.1002, 0.9025], ["H", "4e", 0.0848, 0.1595, 0.5967], ["H", "4e", 0.1482, 0.6408, 0.2286], ["H", "4e", 0.1679, 0.0968, 0.8121], ["H", "4e", 0.4206, 0.5178, 0.3852], ["H", "4e", 0.4267, 0.113, 0.9373], ["Br", "4e", 0.2674, 0.7401, 0.4875]], "relaxed_in": "r²SCAN+rVV10", "starting_structure": "a measured one from the Crystallography Open Database"}, "values": {"electron_mass_mₑ": 30, "electron_masses_by_direction_mₑ": {"along b": 13, "normal to the bc plane": "over 50", "along c": "over 50"}, "electron_density_of_states_mass_mₑ": 19, "effective_density_of_conduction_states_at_300_K_per_cm3": 2.1e+21, "conduction_bottom_at": "near k = (0.5, 0.38, 0)", "distance_to_the_next_conduction_band_eV": 0.0, "hole_mass_mₑ": 2.4, "hole_masses_by_direction_mₑ": {"along a": 0.95, "along b": 5.7, "along c": "over 50"}, "hole_density_of_states_mass_mₑ": 3.4, "effective_density_of_valence_states_at_300_K_per_cm3": 1.6e+20, "valence_top_at": "Γ", "distance_to_the_next_valence_band_eV": 0.0}, "ground_state": {"method": "r²SCAN+rVV10", "program": "dft", "energy_above_hull_meV_per_atom": 346, "magnetic_order": "none"}, "notes_on_the_results": {"notes": ["Electrons, whose edge lies at a point near k = (0.5, 0.38, 0): 12.6 mₑ along b, 68 normal to the bc plane and 200 along c, with a harmonic mean of 30.4. Their density-of-states mass, with all bands and valleys, is 19.2 mₑ. At the edge's own wavevector, the next band lies 0.01 eV higher. Among the states within 0.1 eV of the edge, that vertical distance falls to zero.", "Holes, whose edge lies at Γ: 0.95 mₑ along a, 5.70 along b and over 3500 along c, with a harmonic mean of 2.43. Their density-of-states mass, with all bands and valleys, is 3.43 mₑ. Two bands meet at the edge, to within 5 meV.", "The gap of these bands, 0.69 eV, is well under HSE06's with spin–orbit coupling, 1.71, so their edges may be other states than the real ones, or have other shapes.", "A check of the slopes at some points suggests that the interpolation makes the electrons about 10% too heavy."], "on_the_method": {"known_error": "We have no test on bands as narrow as its electrons', whose masses depend strongly on the functional, and whose real carriers often hop as small polarons."}}, "run_times": {"this_property": ["r²SCAN+rVV10 single point with band energies, 7 runs (68 atoms, 36 k-points): from 17 s (bands at 2 k-points) to 1.9 min (bands at 320 k-points) on 16 vCPUs (AMD EPYC), summing to 7.1 min.", "BoltzTraP2, band interpolation and Boltzmann transport (68 atoms, 10 bands, 407 irreducible k-points): 9 s on 4 vCPUs (AMD EPYC).", "Together these used 1.9 vCPU-hours."]}}